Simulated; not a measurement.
{"formula": "C24H26Cr", "space_group": "P-1", "property": "magnetic ground state among collinear orders", "method": {"name": "r²SCAN+rVV10", "program": "dft", "known_error": "On insulators without a U in our tests, it told rightly whether a magnet has a net moment or is an antiferromagnet in 124 of 135, missed measured ordered moments by 0.4 μB on average, and gave an order to 9 of 22 that really have none. Its competing phases and elements may have used any of our builds. Put on one zero, their energies agreed within 0.13 meV per atom in nine of ten, but about one magnetic run in fifty ended in another state."}, "notes": ["The moments are spins alone, and a site's is that within a sphere whose radius is about 0.4 of its atom's shortest bond.", "Without a U, the gap in r²SCAN+rVV10 of a compound with moments on an open d shell can be several times too narrow."], "caution": "Some of these results are doubtful; see the notes after them.", "values": {"magnetic_order": "antiferromagnetic", "kind_of_order_is_decided_in_this_method": true, "net_moment_μB_per_formula_unit": 0.0, "site_moments_μB": {"Cr": [3.06, -3.06]}, "list_of_orders": [{"order": "the ground state's order (spins opposed in all of the Cr–Cr pairs at 7.25 Å, none at 8.34 Å and all at 8.54 Å)", "energy_meV_per_magnetic_atom": -1.7}, {"order": "spins opposed in all of the Cr–Cr pairs at 7.25 Å, all at 8.34 Å and none at 8.54 Å", "energy_meV_per_magnetic_atom": -1.7}, {"order": "spins opposed in all of the Cr–Cr pairs at 7.25 Å, all at 8.34 Å and all at 8.54 Å", "energy_meV_per_magnetic_atom": -1.1}, {"order": "spins opposed in all of the Cr–Cr pairs at 7.25 Å, none at 8.34 Å and none at 8.54 Å", "energy_meV_per_magnetic_atom": -1.0}, {"order": "parallel spins", "energy_meV_per_magnetic_atom": 0}]}, "structure": {"cell": {"a": 7.25, "b": 8.342, "c": 8.544, "alpha": 70.46, "beta": 75.21, "gamma": 71.9}, "sites": [["Cr", "1a", 0, 0, 0], ["C", "2i", 0.1692, 0.1329, 0.2448], ["C", "2i", 0.1777, 0.3547, 0.8446], ["C", "2i", 0.1886, 0.4171, 0.671], ["C", "2i", 0.219, 0.0674, 0.0928], ["C", "2i", 0.2258, 0.1725, 0.9198], ["C", "2i", 0.2443, 0.3016, 0.5699], ["C", "2i", 0.2872, 0.8877, 0.0933], ["C", "2i", 0.2853, 0.0537, 0.8156], ["C", "2i", 0.3069, 0.7371, 0.249], ["C", "2i", 0.2921, 0.1209, 0.6403], ["C", "2i", 0.3166, 0.8768, 0.9254], ["C", "2i", 0.3834, 0.7134, 0.8696], ["H", "2i", 0.0714, 0.0637, 0.3469], ["H", "2i", 0.097, 0.2729, 0.2159], ["H", "2i", 0.135, 0.4452, 0.9212], ["H", "2i", 0.1546, 0.5574, 0.6115], ["H", "2i", 0.1635, 0.7285, 0.3283], ["H", "2i", 0.3752, 0.6127, 0.2183], ["H", "2i", 0.2499, 0.3552, 0.4348], ["H", "2i", 0.3023, 0.1131, 0.2941], ["H", "2i", 0.3173, 0.6094, 0.9587], ["H", "2i", 0.3333, 0.0322, 0.562], ["H", "2i", 0.3452, 0.7368, 0.7467], ["H", "2i", 0.3991, 0.7516, 0.3242], ["H", "2i", 0.4566, 0.338, 0.1419]], "relaxed_in": "r²SCAN+rVV10", "starting_structure": "a measured one from the Crystallography Open Database"}, "ground_state": {"method": "r²SCAN+rVV10", "program": "dft", "energy_above_hull_meV_per_atom": 122}, "notes_on_the_results": {"notes": ["By their coarse meshes of k-points, the list's energies can be several meV off.", "Spins are opposed in all of the Cr–Cr pairs at 7.25 Å and in none at 8.34 Å. The spins form alternating (101) layers, 5.7 Å apart. With its spins parallel, the net moment is 4.00 μB per formula unit, which counts the spin outside the spheres too. The spins lie 7.3 Å or more apart and hardly couple, so they would be paramagnetic at all but the lowest temperatures.", "This is the lowest state found from eight collinear starts. The list's distances and energies, per Cr, are from rougher runs with fewer k-points, on the structure relaxed from parallel spins. With the full k-points, and relaxed only where that promised a gain, this state lies 1.8 meV per Cr below parallel spins. Relaxing this order promised next to no gain, so its structure is the one to which the parallel start relaxed. The list leaves out further states, from −1.0 up.", "Other spin states of Cr were relaxed from the one that is given, of a net 4 μB per Cr, with any net moment held. They kept its symmetry, so another distortion could lower them. The state without spin polarisation lies 1093 meV per Cr higher. The state of 2 μB lies 76 meV per Cr higher."]}}